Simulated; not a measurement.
{"title": "Si in place of Ga, by its depth in GaAs(110)", "sort": "surface segregation", "process": "epitaxy on GaAs from the vapour, or its doping, pretreatment or contamination", "equation": "Si (deep) + Ga (shallow) → Si (shallow) + Ga (deep)", "surface": "GaAs(110): unreconstructed, and the face of cleavage rather than the usual one of growth. It is clean.", "series": [{"series": "surface segregation, as the face changes (dopant: Si; its sublattice: cation sites; crystal: GaAs; cover: none)", "what_changes": "the face", "here": "(110)"}, {"series": "surface segregation, as the dopant changes (its sublattice: cation sites; crystal: GaAs; face: (110); cover: none)", "what_changes": "the dopant", "here": "Si"}, {"series": "surface segregation, as its sublattice changes (dopant: Si; crystal: GaAs; face: (110); cover: none)", "what_changes": "its sublattice", "here": "cation sites"}, {"series": "surface segregation, as the crystal changes (dopant: Si; its sublattice: cation sites; face: (110); cover: none)", "what_changes": "the crystal", "here": "GaAs"}, {"series": "surface segregation, as the strain changes (dopant: Si; its sublattice: cation sites; crystal: GaAs; face: (110); cover: none)", "what_changes": "the strain", "here": "none"}], "method": {"slab": "The slab has 9 atomic layers, and was built at the bulk's r²SCAN+rVV10 lattice constants. Its lowest layer is held, as is the underside's ending of H. The top's reconstruction and cover were chosen, and weren't tested against others. The dopant was relaxed from the lattice's sites, and from those with four neighbours in the lattice also with one bond stretched. No other form, such as an interstitial, was searched for. For this record DFT relaxed all but the 24 held atoms of the slab's 120 (Ga₅₃SiAs₅₄H₁₂), in a periodic cell of 11.98 by 11.30 Å at 90° (1.35 nm²) that is 30 Å high.", "dft": "Plane-wave PAW DFT in our DFT code, with a cutoff of 510 eV (around which the plane waves fade out), a 2×2 mesh of k-points shifted from Γ by 0.5 and 0.5 of a step, Gaussian smearing of 0.02 eV and a dipole correction. Structures were converged on r²SCAN+rVV10's own forces, to 0.03 eV/Å unless a doubt says otherwise, by our optimiser, in which a learned potential only chooses the next point. Each energy is then a single point with a search for lower electronic states, magnetic ones included. The values in HSE06-D3(BJ), rev-vdW-DF2 and RPBE are such single points on r²SCAN+rVV10's structures, and not those methods' own minima or saddles. RPBE has no dispersion term, so can put a state that dispersion binds, as it does a large adsorbed molecule, far too high. The values on a finer k-mesh are single points on the same structures.", "search": "Each slab was relaxed by DFT from the built lattice, with no search for rebuilt forms, so a lower form may exist.", "warnings": "The optimiser's points go through the program's interface for dynamics, which can warn of a trajectory's energy whenever the search jumps to an unrelated structure. A real change of electronic state at a given structure shows against its single point, and is then listed as a doubt."}, "known_errors": ["This sort of step missed our check against measurements. Against 6 measured segregation enthalpies on Si(001) and Ge(001), r²SCAN+rVV10 was off by 0.29 eV on average (53% of their mean size), and too low in 4. On the same structures the error was 0.30 eV (53%) in HSE06-D3(BJ), 0.26 eV (47%) in rev-vdW-DF2, 0.28 eV (51%) in RPBE. Of 9 differences over 0.3 eV between those cases, r²SCAN+rVV10 had the right sign in 8, and was off by 0.39 eV (72%) on average. The references are all one laboratory's, from growth that may not have reached equilibrium, and no compound was checked.", "On our structures, mostly of non-metals, VASP's single points repeated 133 of r²SCAN+rVV10's barriers to 0.008 eV on average (1% of their mean size), and 159 reaction energies to 0.012 eV (1%). A finer k-mesh moved such values by under 0.01 eV on average (under 1%), and by 0.17 eV at most.", "Segregation energies can depend more on the k-mesh than that average, where the dopant gives a carrier. A dopant can also give its carrier to the surface's own states, and its energy then needn't have levelled off by the deep reference's layer.", "Energies are electronic ones, extrapolated to no smearing, with no zero-point, thermal or entropy terms and no spin–orbit coupling. They hold for this slab and coverage, and the slab's size wasn't varied for this case."], "doubts": ["Some of these results are doubtful; see the notes after them."], "values": [{"quantity": "segregation energy to the top atomic layer", "definition": "The neutral slab's energy with the Si atom there, less that with it in the sixth atomic layer, so it's negative where the shallower site is favoured. There is one Si atom to 135 Å² of the face, so neither state is the dilute bulk's. A state whose carrier was spread out was also relaxed from the structure and moments of one in which it's trapped.", "eV": {"r²SCAN+rVV10": -0.81, "HSE06-D3(BJ)": -0.88, "rev-vdW-DF2": -0.59, "RPBE": -0.63, "r²SCAN+rVV10 on a finer k-mesh": -0.72}, "agreement": "The slab's 3 methods with dispersion agree on the sign, and span 0.29 eV, or 36% of r²SCAN+rVV10's value. RPBE, without dispersion, has the same sign as r²SCAN+rVV10."}, {"quantity": "segregation energy to the second atomic layer", "definition": "As for the value before, at this site.", "eV": {"r²SCAN+rVV10": -0.47, "HSE06-D3(BJ)": -0.51, "rev-vdW-DF2": -0.38, "RPBE": -0.39, "r²SCAN+rVV10 on a finer k-mesh": -0.39}, "agreement": "The slab's 3 methods with dispersion agree on the sign, and span 0.13 eV, or 28% of r²SCAN+rVV10's value. RPBE, without dispersion, has the same sign as r²SCAN+rVV10."}, {"quantity": "segregation energy to the third atomic layer", "definition": "As for the value before, at this site.", "eV": {"r²SCAN+rVV10": -0.31, "HSE06-D3(BJ)": -0.27, "rev-vdW-DF2": -0.29, "RPBE": -0.35, "r²SCAN+rVV10 on a finer k-mesh": -0.22}, "agreement": "The slab's 3 methods with dispersion agree on the sign, and span 0.04 eV, or 13% of r²SCAN+rVV10's value. RPBE, without dispersion, has the same sign as r²SCAN+rVV10."}, {"quantity": "segregation energy to the fourth atomic layer", "definition": "As for the value before, at this site.", "eV": {"r²SCAN+rVV10": -0.21, "HSE06-D3(BJ)": -0.23, "rev-vdW-DF2": -0.17, "RPBE": -0.18, "r²SCAN+rVV10 on a finer k-mesh": -0.15}, "agreement": "The slab's 3 methods with dispersion agree on the sign, and span 0.06 eV, or 29% of r²SCAN+rVV10's value. RPBE, without dispersion, has the same sign as r²SCAN+rVV10."}], "notes": ["HSE06-D3(BJ)'s values are less sure, since the program warned of the state “Si in the second atomic layer”, the state “Si in the fourth atomic layer” and the state “Si in the sixth atomic layer” (gap may close)."], "states": {"about": "All of these are r²SCAN+rVV10's, unless a key names another method. An atom's number is its place in the cell, and a bonded neighbour is any atom within about 1.3 times the sum of the covalent radii, which at a saddle can be a mere contact. Atoms' moments are Hirshfeld's. A slab's gap and edges are those of the whole thin slab at its k-points, surface states and underside included, so they aren't the material's own. Those points omit Γ, so they can overstate even the slab's gap, and serve only to compare states. The dipole is the whole cell's, and is positive where its positive end is on top.", "each": [{"state": "Si in the top atomic layer", "formula": "Ga₅₃SiAs₅₄H₁₂", "forms_relaxed_by_dft": 1, "bonded_neighbours_Å": {"Si5": "As17 2.36, As3 2.38, As2 2.38"}, "bader_charges_e": {"Si5": 0.82}, "moments_muB": {"cell": 1.0, "Si5": 0.57}, "gap_eV": {"r²SCAN+rVV10": 1.15, "HSE06-D3(BJ)": 1.43}, "band_edges_from_the_vacuum_eV": {"r²SCAN+rVV10": {"highest_filled": -5.08, "lowest_empty": -3.93}, "HSE06-D3(BJ)": {"highest_filled": -5.2, "lowest_empty": -3.77}}, "dipole_e_Å": -0.16, "positions_Å": "As2 4.09 1.24 23.44; As3 7.89 1.25 23.44; Si5 5.99 2.63 23.05; As17 5.99 4.12 21.22"}, {"state": "Si in the second atomic layer", "formula": "Ga₅₃SiAs₅₄H₁₂", "forms_relaxed_by_dft": 3, "bonded_neighbours_Å": {"Si14": "As2 2.35, As26 2.39, As23 2.41, As22 2.41"}, "bader_charges_e": {"Si14": 1.17}, "moments_muB": {"cell": 1.0}, "gap_eV": {"r²SCAN+rVV10": 0.23, "HSE06-D3(BJ)": 0.36}, "band_edges_from_the_vacuum_eV": {"r²SCAN+rVV10": {"highest_filled": -4.08, "lowest_empty": -3.85}, "HSE06-D3(BJ)": {"highest_filled": -4.0, "lowest_empty": -3.64}}, "dipole_e_Å": -0.17, "positions_Å": "As2 3.99 1.07 23.33; Si14 3.99 -0.05 21.26; As22 2.04 -1.45 21.20; As23 5.95 -1.45 21.20; As26 3.99 1.30 19.28"}, {"state": "Si in the third atomic layer", "formula": "Ga₅₃SiAs₅₄H₁₂", "forms_relaxed_by_dft": 2, "bonded_neighbours_Å": {"Si29": "As17 2.37, As41 2.40, As27 2.40, As26 2.40"}, "bader_charges_e": {"Si29": 1.16}, "moments_muB": {"cell": 1.0, "Ga5": 0.42}, "gap_eV": {"r²SCAN+rVV10": 0.53, "HSE06-D3(BJ)": 0.71}, "band_edges_from_the_vacuum_eV": {"r²SCAN+rVV10": {"highest_filled": -4.42, "lowest_empty": -3.89}, "HSE06-D3(BJ)": {"highest_filled": -4.41, "lowest_empty": -3.7}}, "dipole_e_Å": -0.35, "positions_Å": "As17 5.99 4.06 21.21; As26 4.05 1.36 19.28; As27 7.93 1.36 19.28; Si29 5.99 2.76 19.23; As41 5.99 4.12 17.25"}, {"state": "Si in the fourth atomic layer", "formula": "Ga₅₃SiAs₅₄H₁₂", "forms_relaxed_by_dft": 3, "bonded_neighbours_Å": {"Si38": "As26 2.38, As46 2.39, As47 2.39, As50 2.39"}, "bader_charges_e": {"Si38": 1.21}, "moments_muB": {"cell": 1.0}, "gap_eV": {"r²SCAN+rVV10": 0.18, "HSE06-D3(BJ)": 0.3}, "band_edges_from_the_vacuum_eV": {"r²SCAN+rVV10": {"highest_filled": -4.1, "lowest_empty": -3.92}, "HSE06-D3(BJ)": {"highest_filled": -4.02, "lowest_empty": -3.72}}, "dipole_e_Å": -0.43, "positions_Å": "As26 3.99 1.26 19.22; Si38 3.99 -0.07 17.25; As46 2.04 -1.46 17.24; As47 5.95 -1.46 17.24; As50 3.99 1.30 15.29"}, {"state": "Si in the sixth atomic layer", "formula": "Ga₅₃SiAs₅₄H₁₂", "forms_relaxed_by_dft": 3, "bonded_neighbours_Å": {"Si62": "As50 2.39, As70 2.40, As71 2.40, As74 2.40"}, "bader_charges_e": {"Si62": 1.17}, "moments_muB": {"cell": 1.0}, "gap_eV": {"r²SCAN+rVV10": 0.12, "HSE06-D3(BJ)": 0.22}, "band_edges_from_the_vacuum_eV": {"r²SCAN+rVV10": {"highest_filled": -4.08, "lowest_empty": -3.95}, "HSE06-D3(BJ)": {"highest_filled": -4.0, "lowest_empty": -3.78}}, "dipole_e_Å": -0.67, "positions_Å": "As50 3.99 1.28 15.21; Si62 3.99 -0.08 13.25; As70 2.04 -1.47 13.27; As71 5.95 -1.47 13.27; As74 3.99 1.30 11.28"}]}, "notes_on_the_results": {"doubts": ["In the deep reference the dopant's carrier is spread out, while with the dopant in some shallower sites it's trapped on one other atom. Those values include that trapping, which a hybrid tends to favour."]}, "run_times": ["r²SCAN+rVV10 relaxation in our DFT code, with the learned potential PET-MAD choosing the steps, 12 runs (120 atoms): 347 to 2,088 s each on 32 vCPUs (AMD EPYC, Intel Xeon).", "r²SCAN+rVV10 single point in our DFT code, with a search for lower electronic states, 12 runs (120 atoms): 186 to 1,428 s each on 32 vCPUs (AMD EPYC, Intel Xeon).", "rev-vdW-DF2 single point in our DFT code, with a search for lower electronic states, 5 runs (120 atoms): 152 to 496 s each on 32 vCPUs (AMD EPYC, Intel Xeon).", "RPBE single point in our DFT code, with a search for lower electronic states, 5 runs (120 atoms): 152 to 671 s each on 32 vCPUs (AMD EPYC, Intel Xeon).", "HSE06-D3(BJ) single point in our DFT code, with a search for lower electronic states, 5 runs (120 atoms): 37 to 48 s each on one H100.", "r²SCAN+rVV10 single point in our DFT code, with a search for lower electronic states, 5 runs (120 atoms): 782 to 989 s each on 60 vCPUs (AMD EPYC)."]}